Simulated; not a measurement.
{"formula": "Rb2HgO2", "space_group": "I4/mmm", "property": "surface energy and band edges", "of": {"face": "(0 0 1)", "termination": "Rb, with O at 0.41 Å beneath it as cut"}, "method": {"name": "r²SCAN on a slab, with HSE06 for the band edges that are marked so", "program": "dft", "known_error": "In our tests on ten faces, ionisation energies were on average 0.4 eV off in HSE06 and 0.8 in r²SCAN, and up to 1.1 and 1.7 too low (MgO), and seven faces' affinities 0.3 and 0.4 eV off on average, and up to 0.9 and 1.2; the surface energy is untested."}, "notes": ["The cut breaks 11.7 Rb–O (2.77 Å) bonds per nm², for the two new faces together.", "The slab is bare and stoichiometric. A learned potential (PET-OMat) chose its cut and starting positions, from which r²SCAN relaxed it, with its middle held. A reconstruction may have been missed.", "The values leave out spin–orbit coupling.", "The remaining notes are on the crystal's structure and ground state.", "The gap in r²SCAN is typically 20 to 30% too narrow, by our tests."], "values": {"surface_energy_J_per_m2": 0.24, "ionisation_energy_eV": 2.97, "electron_affinity_eV": 0.39, "ionisation_energy_hse06_eV": 3.78, "electron_affinity_hse06_eV": 0.26, "tensile_surface_stress_averaged_over_directions_N_per_m": 0.7, "outer_atoms_move_out_from_slab_middle_A": {"Rb": 0.01}}, "structure": {"cell": {"a": 4.135, "c": 14.246}, "sites": [["Rb", "4e", 0, 0, 0.3328], ["Hg", "2a", 0, 0, 0], ["O", "4e", 0, 0, 0.1381]], "relaxed_in": "r²SCAN", "starting_structure": "a measured one from the Crystallography Open Database", "slab": {"atoms": 15, "thickness_A": 21.4, "surface_cell": {"a": 4.14, "b": 4.14, "gamma": 90.0}}}, "ground_state": {"method": "r²SCAN", "program": "dft", "energy_above_hull_meV_per_atom": 0, "magnetic_order": "none"}, "run_times": {"this_property": ["The learned potential PET-OMat, first guess at the structure, which DFT may not use (5 atoms): 10 s on 4 vCPUs (AMD EPYC).", "The learned potential PET-OMat, screening and relaxations of candidate slabs, 3 runs (at most 128 atoms): from 23 s (1 face) to 2.3 min (13 faces) on 16 vCPUs, summing to 3.2 min.", "r²SCAN relaxation in a fixed cell, 4 runs (cell with vacuum): from 12 s (25 atoms, 9 k-points, 4 steps) to 23 s (30 atoms, 16 k-points, 4 steps) on 16 vCPUs (AMD EPYC), summing to 63 s.", "r²SCAN relaxation in a fixed cell, 2 runs (16 k-points, cell with vacuum): 9 s (10 atoms, 4 steps) and 11 s (15 atoms, 2 steps) on 4 vCPUs (AMD EPYC).", "r²SCAN single point, 10 runs: from 5 s (5 atoms, 100 k-points) to 21 s (20 atoms, 15 k-points, cell with vacuum) on 4 vCPUs (AMD EPYC), summing to 1.7 min.", "r²SCAN single point, 2 runs (cell with vacuum): 15 s (30 atoms, 15 k-points) and 16 s (35 atoms, 16 k-points) on 16 vCPUs (AMD EPYC).", "r²SCAN single point with band energies, 3 runs (cell with vacuum): from 12 s (15 atoms, 25 k-points, bands at 23 k-points) to 35 s (35 atoms, 16 k-points, bands at 26 k-points) on 16 vCPUs (AMD EPYC), summing to 79 s.", "r²SCAN single point with band energies, 2 runs (5 atoms, bands at 1 k-point): 3 s (72 k-points) and 4 s (75 k-points) on 4 vCPUs (AMD EPYC).", "HSE06 single point with band energies (5 atoms, 72 k-points, bands at 2 k-points): 9 s on 16 vCPUs (AMD EPYC).", "HSE06 single point, 3 runs (9 k-points, cell with vacuum): from 10 s (10 atoms) to 32 s (20 atoms) on 16 vCPUs (AMD EPYC), summing to 69 s.", "Together these used 2.1 vCPU-hours.", "These runs were for 3 cuts of its faces together."]}}